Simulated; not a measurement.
{"formula": "C2H8BiGeNS4", "space_group": "P2_1", "property": "Bader charges", "method": {"name": "r²SCAN+rVV10, with Bader's analysis of the density", "program": "our DFT code", "known_error": "In our tests on over 100 crystals, our DFT code's and VASP's mean charges of an element differed by 0.01 e in the median, and by about 0.3 e at most, in perchlorates, where our DFT code's match a calculation with all the electrons."}, "notes": ["Sites are numbered by element in the order of the structure's list, and are given only where an element's atoms differ by 0.05 e or more.", "A Bader charge is not an oxidation state: in a salt it's usually smaller, and in an alloy it also counts how the atoms share the space.", "Our own script averages the atoms' charges, and gives any maximum of the density on a bond between two like atoms of a non-metal or metalloid to those atoms.", "The values leave out spin–orbit coupling.", "The remaining notes are on the crystal's structure and ground state.", "Without spin–orbit coupling, the gap in r²SCAN+rVV10 of a compound of Pb, Bi or Po can be far wider than the real one, as it is in PbTe and Bi₂Te₃.", "With spin–orbit coupling a gap in r²SCAN+rVV10 is usually too narrow, so it needn't be nearer the real one than the gap without."], "structure": {"cell": {"a": 6.663, "b": 6.853, "c": 10.616, "beta": 106.26}, "sites": [["N", "2a", 0.1873, -0.0084, 0.3591], ["H", "2a", -0.0143, 0.1968, 0.4054], ["H", "2a", 0.033, 0.4556, 0.5349], ["H", "2a", 0.1404, 0.5113, 0.7052], ["H", "2a", 0.1743, 0.8492, 0.3222], ["H", "2a", 0.2176, 0.0811, 0.2882], ["H", "2a", 0.3656, 0.1456, 0.5241], ["H", "2a", 0.3506, 0.8899, 0.5471], ["H", "2a", 0.5104, -0.0158, 0.4507], ["Bi", "2a", 0.2644, 0.0789, 0.958], ["Ge", "2a", 0.2843, 0.5006, 0.1564], ["C", "2a", 0.0152, 0.5421, 0.617], ["C", "2a", 0.3664, 1.0033, 0.4786], ["S", "2a", 0.073, 0.5396, 0.2798], ["S", "2a", 0.0939, 0.4411, 0.9493], ["S", "2a", 0.4827, 0.2393, 0.1978], ["S", "2a", 0.4888, 0.7587, 0.1698]], "relaxed_in": "r²SCAN+rVV10", "starting_structure": "a calculated one from the Materials Project"}, "values": {"mean_charges_e": {"N": -1.12, "H": 0.17, "Bi": 1.41, "Ge": 1.42, "C": 0.26, "S": -0.89}, "charges_of_unlike_sites_e": {"H1": 0.06, "H2": 0.05, "H3": 0.1, "H4": 0.47, "H5": 0.46, "H6": 0.06, "H7": 0.08, "H8": 0.07, "S1": -0.93, "S2": -0.88, "S3": -0.9, "S4": -0.87}, "mean_basin_volumes_Å3": {"N": 10.4, "H": 5.6, "Bi": 22.9, "Ge": 12.3, "C": 9.9, "S": 30.6}}, "ground_state": {"method": "r²SCAN+rVV10", "program": "our DFT code", "energy_above_hull_meV_per_atom": 24, "magnetic_order": "none"}, "run_times": {"this_property": ["Our DFT code, r²SCAN+rVV10 single point with Bader charges (34 atoms, 90 k-points): 25 s on 16 vCPUs (AMD EPYC)."]}}